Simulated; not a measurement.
{"formula": "La6Mg2N", "space_group": "Fm-3m", "property": "electric field gradients and quadrupole couplings", "method": {"name": "r²SCAN", "program": "dft", "known_error": "In our tests on 74 crystals, none a known magnet or with a U, 83 quadrupole couplings lay typically 10% from the measured ones, but small ones can be far off, and in four salts with nearly degenerate d orbitals Fe's Mössbauer splittings were mostly 1.6 to 3 times too large."}, "notes": ["The gradients are for atoms at rest. Vzz is the tensor's principal value of largest size. A coupling is the size of eQVzz/h, for the isotope's tabulated quadrupole moment Q (Stone, IAEA, INDC(NDS)-0833, 2021).", "The gradients are those of the magnetic state, whose order, uneven filling of the orbitals or slight distortion can give a site a gradient or an asymmetry that the structure's symmetry forbids. Where it makes a site's atoms differ, the largest is given. An NQR line leaves out the hyperfine field of that order, which would split it.", "The remaining notes are on the crystal's structure and ground state.", "r²SCAN can give a metal moments that are too large, or that the real one lacks, and can choose the wrong order."], "caution": "The crystal's structure or ground state is in some doubt; see the notes after the results.", "values": {"sites": {"La": {"Vzz_1e21_V_per_m2": -5.36, "asymmetry": 0.0, "Vzz_axis": "along ⟨100⟩ (towards a neighbouring N)", "isotope": "139La", "quadrupole_coupling_size_MHz": 26.7, "highest_NQR_line_MHz": 5.72}, "Mg": {"Vzz_1e21_V_per_m2": 0.0}, "N": {"Vzz_1e21_V_per_m2": 0.0}}}, "structure": {"cell": {"a": 10.439}, "sites": [["La", "24e", 0.2385, 0, 0], ["Mg", "8c", 0.25, 0.25, 0.25], ["N", "4a", 0, 0, 0]], "relaxed_in": "r²SCAN", "starting_structure": "a calculated one from the Alexandria database"}, "ground_state": {"method": "r²SCAN", "program": "dft", "energy_above_hull_meV_per_atom": 46, "magnetic_order": "ferromagnetic", "kind_of_order_is_decided_in_this_method": false}, "notes_on_the_results": {"notes": ["Among the atoms of La, Vzz lies along 3 different directions.", "The remaining notes are on the crystal's structure and ground state.", "The magnetic order is undecided, since a rougher run with opposed spins, which are slight within the atomic spheres, ended near or below parallel spins and wasn't followed up."]}, "run_times": {"this_property": ["r²SCAN single point with electric field gradients, 2 runs (9 atoms, spin-polarised): 24 s (9×9×9 k-mesh) and 31 s (11×11×11 k-mesh) on 16 vCPUs (AMD EPYC)."]}}